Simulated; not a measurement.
{"formula": "ScMg3Au2", "space_group": "Pmc2_1", "property": "optical response and colour of a metal", "method": {"name": "r²SCAN", "program": "dft", "known_error": "In our tests on 21 metals, its reflectance near 633 nm missed the measured one by 4 percentage points in the median, but by 19 to 28 in copper, TiN and AuAl₂, and in an earlier test by 38 in VN."}, "notes": ["The spectrum is that of independent particles, without local fields or spin–orbit coupling. The free electrons' damping isn't calculated, but taken as 0.1 eV. The transitions between bands are smeared by 0.1 eV, and their lifetimes, which would smooth peaks and dips, are left out.", "A reflectance is a flat surface's at normal incidence, and the colour is that of its mirror reflection in daylight. They and ε are means over polarisations. The film is free-standing and has that mean ε, and the sunlight is AM1.5G. The sphere is far smaller than the wavelength, and a value for a range is a mean over photon energy.", "r²SCAN puts the filled d bands of Au too high, so any transitions from them begin too low, in a true metal by some tenths of an eV.", "The lowest plasmon is taken as the first energy at which ε₁ rises through zero with an ε₂ under 2, or under 5 if that zero is sharp. The strongest peak of energy loss can lie far higher. Over 8 eV ε₁ often grazes zero, so the plasmon can be many eV wide, and another zero could have counted. Its energy hasn't been tested against measurement."], "structure": {"cell": {"a": 4.343, "b": 8.328, "c": 6.561}, "sites": [["Sc", "2a", 0, 0.0701, 0], ["Mg", "2a", 0, 0.3117, 0.3805], ["Mg", "2b", 0.5, 0.1985, 0.6796], ["Mg", "2b", 0.5, 0.4238, 0.0682], ["Au", "2a", 0, 0.3715, 0.7896], ["Au", "2b", 0.5, 0.1171, 0.277]], "relaxed_in": "r²SCAN", "starting_structure": "a calculated one from the Alexandria database"}, "values": {"unscreened_plasma_energy_of_free_electrons_eV": 3.87, "least_unscreened_plasma_energy_over_polarisations_eV": 3.09, "polarisation_of_plasmon_and_onset": "along a", "lowest_plasmon_eV": 11.53, "interband_onset_eV": null, "reflectance_percent": {"450 nm": 61, "550 nm": 66, "633 nm": 68, "650 nm": 68}, "permittivity_at_633_nm": {"ε1": -12, "ε2": 19}, "interband_ε2": {"0.5 eV": 112, "0.75 eV": 57, "1 eV": 42, "1.25 eV": 32, "1.5 eV": 28, "2 eV": 18, "3 eV": 9.1, "5 eV": 4.1}, "plasmonic_quality_−ε1/ε2_at_633_nm": 0.65, "colour_CIELAB": {"L*": 85, "a*": -1, "b*": 4, "C*": 4}, "sunlight_absorbed_by_an_opaque_piece_percent": 31, "daylight_through_a_10_nm_film_percent": 25, "width_of_hyperbolic_range_eV": 0.0, "absorption_of_a_small_sphere_in_water_um2_per_um3": {"400 to 700 nm": 18, "700 to 1350 nm": 4.1}, "mean_interband_ε2_from_800_to_2500_nm": 48}, "ground_state": {"method": "r²SCAN", "program": "dft", "energy_above_hull_meV_per_atom": 8, "magnetic_order": "none"}, "notes_on_the_results": {"notes": ["The free electrons' plasma energy is 3.87 eV (4.5 along a, 3.1 along b and 3.9 along c). The plasmon is given for light polarised along a, where the crystal conducts best. With the transitions between bands, the lowest plasmon lies at 11.53 eV, where that polarisation's ε₁ rises through zero and ε₂, with the free electrons' part, is 0.90.", "For light polarised along a, the ε₂ of the transitions between bands is already over 1 at 0.3 eV, the lowest energy that is looked at, so no onset is given. A clear window, in which it stays under 1 just above the plasmon, is looked for only where the plasmon lies under 5 eV.", "At 633 nm, depending on the polarisation, it reflects 69% along a, 66% along b and 69% along c, a contrast of 3 points.", "The absorption of a small sphere of it in water has no strong, clear peak between 0.5 and 5 eV, but rises to 106 μm² per μm³ by 5 eV. The sphere's plasmon needs ε₁ near −3.5 and a small ε₂."]}, "run_times": {"this_property": ["r²SCAN single point with independent-particle optics (12 atoms, 240 k-points, 60-point k-mesh for the optics, 160 bands, k·p interpolation between the k-points): 2.1 min on 4 vCPUs (AMD EPYC)."]}}